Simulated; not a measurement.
{"formula": "Mn2Si", "space_group": "I4/mmm", "property": "relaxed structure and formation energy", "method": {"name": "r²SCAN", "program": "dft", "known_error": "On magnetic metals in our tests, it missed measured formation enthalpies by 0.08 eV per atom and volumes by 2% on average. Its competing phases and elements may have used one too. Put on one zero, their energies agreed within 0.13 meV per atom in nine of ten, but about one magnetic run in fifty ended in another state."}, "notes": ["A learned potential took the relaxation's first steps, and DFT finished it. No distortion of lower symmetry was looked for, except any that an order of spins or orbitals brings, so the crystal may be unstable against one.", "The hull is built from a list of measured and predicted phases of these elements, in the same method. Most of those were relaxed by a learned potential and then loosely by DFT, which in a few left the potential's cell as it was.", "In our tests the cohesive energies of 22 transition metals missed by 0.4 eV per atom on average, and a compound carries its elements' errors in proportion.", "The states at the Fermi level are averaged over about 0.1 eV.", "The formation energy is relative to antiferromagnetic δ-Mn (lower in r²SCAN than its usual form) and diamond Si.", "r²SCAN can give a metal moments that are too large, or that the real one lacks, and can choose the wrong order."], "caution": "Some of these results are doubtful; see the notes after them.", "values": {"formation_energy_eV_per_atom": -0.205, "energy_above_hull_meV_per_atom": 141, "cohesive_energy_eV_per_atom": 3.91, "band_gap_eV": 0.0, "states_at_fermi_level_per_eV_per_atom": 0.3, "unenhanced_sommerfeld_coefficient_mJ_per_K2_per_mol_of_atoms": 0.72, "density_g_per_cm3": 6.38, "volume_Å3_per_atom": 11.98, "magnetic_order": "antiferromagnetic", "kind_of_order_is_decided_in_this_method": true, "net_moment_μB_per_formula_unit": 0.0, "dimensions_of_bonding": 3, "is_polar": false, "nearest_neighbours_Å": {"Mn–Si": 2.48}, "neighbours": {"Mn": "4 Si at 2.48 Å and 8 Mn (4 at 2.64 and 4 at 2.66 Å) [cuboctahedron]", "Si": "8 Mn at 2.48 Å and 4 Si at 2.64 Å [cuboctahedron]"}, "lowest_mixture_of_other_formulas": [{"formula": "Mn5Si3", "space_group": "P6_3/mcm", "share_of_atoms": 0.667, "formation_energy_eV_per_atom": -0.378, "structure_is_from": "the Materials Project"}, {"formula": "Mn3Si", "space_group": "I4/mmm", "share_of_atoms": 0.333, "formation_energy_eV_per_atom": -0.283, "structure_is_from": "our own calculations"}], "energy_above_that_mixture_meV_per_atom": 141}, "measured": ["Measured on Mn2Si (phase not stated): density 6.2 g/cm³ (288 K)."], "structure": {"cell": {"a": 2.642, "c": 10.293}, "sites": [["Mn", "4e", 0, 0, 0.3421], ["Si", "2a", 0, 0, 0]], "relaxed_in": "r²SCAN", "before_relaxation": {"source": "a calculated one from the Alexandria database", "space_group": "I4/mmm", "cell": {"a": 2.741, "c": 8.612}, "sites": [["Mn", "4e", 0, 0, 0.3354], ["Si", "2a", 0, 0, 0]]}}, "notes_on_the_results": {"notes": ["The crystal's relaxation moved far from the starting structure.", "Another structure of this formula, one built by analogy with a form of Ni₂Si, in space group Pnma, lies 63 meV per atom below the crystal. That structure has a formation energy of −0.268 eV per atom and 12.4 Å³ per atom, and is listed with 12 atoms in its primitive cell. On its own mesh of k-points, that structure's gap is zero in r²SCAN."]}, "run_times": {"relaxation_and_ground_state": ["The learned potential PET-OMat, first guess at the structure, which DFT may not use (3 atoms): 7 s on 4 vCPUs (Intel Xeon).", "r²SCAN single point, 31 runs: from 4 s (3 atoms, 1,600 k-points, light settings) to 13 s (6 atoms, 1,400 k-points, spin-polarised) on 4 vCPUs (AMD EPYC), summing to 4.0 min.", "r²SCAN relaxation, 7 runs (3 atoms): from 6 s (1,200 k-points, 7 steps) to 22 s (1,200 k-points, spin-polarised, 11 steps) on 4 vCPUs (AMD EPYC), summing to 85 s.", "r²SCAN relaxation, 9 runs: from 6 s (6 atoms, 640 k-points, spin-polarised, 8 steps) to 16 s (3 atoms, 6,561 k-points, spin-polarised, 7 steps) on 16 vCPUs (AMD EPYC), summing to 91 s.", "r²SCAN single point with band energies, 2 runs (3 atoms, 6,561 k-points, spin-polarised): 12 s (bands at 544 k-points) and 19 s (bands at 1,627 k-points) on 16 vCPUs (AMD EPYC).", "r²SCAN single point with band energies, 2 runs (3 atoms, 6,561 k-points, spin-polarised): 16 s (bands at 15 k-points) and 18 s (bands at 36 k-points) on 4 vCPUs (AMD EPYC).", "Together these used 57 vCPU-minutes."]}}